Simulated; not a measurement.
{"formula": "Ta2V3Cr", "space_group": "R-3m", "property": "relaxed structure and formation energy", "method": {"name": "r²SCAN", "program": "dft", "known_error": "On alloys and other crystals with few anions or none in our tests, it missed measured formation enthalpies by 0.05 eV per atom and volumes by 1.5% on average. Its competing phases and elements may have used one too. Put on one zero, their energies agreed within 0.13 meV per atom in nine of ten, but about one magnetic run in fifty ended in another state."}, "notes": ["A learned potential took the relaxation's first steps, and DFT finished it. No distortion of lower symmetry was looked for, except any that an order of spins or orbitals brings, so the crystal may be unstable against one.", "The values with spin–orbit coupling rest on a further run, with no atom moved. All the others leave it out.", "The hull is built from a list of measured and predicted phases of these elements, in the same method. Most of those were relaxed by a learned potential and then loosely by DFT, which in a few left the potential's cell as it was.", "In our tests the cohesive energies of 22 transition metals missed by 0.4 eV per atom on average, and a compound carries its elements' errors in proportion.", "The states at the Fermi level are averaged over about 0.1 eV.", "The formation energy is relative to bcc Ta, bcc V and antiferromagnetic bcc Cr.", "Our list of phases has no other structure of this formula, so none was compared.", "r²SCAN puts the magnetic metals Cr, Fe and Co too low in energy beside many of their compounds, so one that has been made can seem unstable, most of all where that element is among its competing phases. In our tests, the formation energies of CoSb, Co₂P, Zr₂Co, HfCo₂, FeGe, FeSi and Cr₃Si lay about 0.1 to 0.2 eV per atom above measured ones, but those of Pt's alloys with Cr or Fe (CrPt₃, FePt, FePt₃ and Fe₃Pt) lay about as far below."], "values": {"formation_energy_eV_per_atom": -0.139, "energy_above_hull_meV_per_atom": 0, "cohesive_energy_eV_per_atom": 5.71, "band_gap_eV": 0.0, "states_at_fermi_level_per_eV_per_atom": 0.4, "unenhanced_sommerfeld_coefficient_mJ_per_K2_per_mol_of_atoms": 0.95, "density_g_per_cm3": 10.74, "volume_Å3_per_atom": 14.6, "magnetic_order": "none", "formation_energy_with_spin_orbit_eV_per_atom": -0.142, "band_gap_with_spin_orbit_eV": 0.0, "states_at_fermi_level_with_spin_orbit_per_eV_per_atom": 0.46, "dimensions_of_bonding": 3, "is_polar": false, "nearest_neighbours_Å": {"V–Cr": 2.48, "Ta–V": 2.89}, "neighbours": {"Ta": "9 V (3 at 2.89 and 6 at 2.93 Å), 3 Cr at 2.94 Å and 4 Ta (1 at 3.01 and 3 at 3.07 Å)", "V": "2 Cr at 2.48 Å, 4 V at 2.51 Å and 6 Ta (2 at 2.89 and 4 at 2.93 Å) [icosahedron]", "Cr": "6 V at 2.48 Å and 6 Ta at 2.94 Å [icosahedron]"}, "lowest_mixture_of_other_formulas": [{"formula": "TaV2", "space_group": "P6_3/mmc", "share_of_atoms": 0.5, "formation_energy_eV_per_atom": -0.136, "structure_is_by_analogy": true}, {"formula": "TaVCr", "space_group": "Imma", "share_of_atoms": 0.5, "formation_energy_eV_per_atom": -0.102, "structure_is_by_analogy": true}], "energy_above_that_mixture_meV_per_atom": -19}, "structure": {"cell": {"a": 5.021, "c": 12.039}, "sites": [["Ta", "6c", 0, 0, 0.3748], ["V", "9d", 0.5, 0, 0.5], ["Cr", "3a", 0, 0, 0]], "relaxed_in": "r²SCAN", "before_relaxation": {"source": "a calculated one from the Alexandria database", "space_group": "R-3m", "cell": {"a": 5.045, "c": 12.112}, "sites": [["Ta", "6c", 0, 0, 0.3748], ["V", "9d", 0.5, 0, 0.5], ["Cr", "3a", 0, 0, 0]]}}, "notes_on_the_results": {"notes": ["The TaV₂ in the mixture lies 15 meV per atom below a measured form, which is in space group Fd-3m (COD 1527465).", "The relaxed crystal is itself among the listed phases, one built by analogy with a form of Ta₂V₃Mn.", "No lower state came from starting with parallel or opposed spins."]}, "run_times": {"relaxation_and_ground_state": ["The learned potential PET-OMat, first guess at the structure, which DFT may not use (6 atoms): 11 s on 4 vCPUs (AMD EPYC).", "r²SCAN single point, 10 runs: from 8 s (6 atoms, 5×5×5 k-mesh, spin-polarised) to 29 s (12 atoms, 256 k-points, spin-polarised, light settings) on 4 vCPUs (AMD EPYC), summing to 2.6 min.", "r²SCAN single point, 4 runs (12 atoms, 256 k-points, spin-polarised, light settings): 22 to 29 s each on 16 vCPUs (AMD EPYC), summing to 99 s.", "r²SCAN relaxation (6 atoms, 432 k-points, 5 steps): 12 s on 4 vCPUs (AMD EPYC).", "r²SCAN relaxation, 2 runs (6 atoms, 7×7×7 k-mesh, spin-polarised): 13 s (7 steps) and 14 s (8 steps) on 16 vCPUs (AMD EPYC).", "r²SCAN single point, 4 runs (spin-polarised, light settings): from 36 s (6 atoms, 448 k-points) to 91 s (12 atoms, 256 k-points) on 4 vCPUs (AMD EPYC), summing to 4.0 min.", "r²SCAN single point (12 atoms, 256 k-points, spin-polarised, light settings): 91 s on 16 vCPUs (AMD EPYC).", "r²SCAN single point with band energies (6 atoms, 8×8×8 k-mesh, bands at 247 k-points): 16 s on 4 vCPUs (AMD EPYC).", "r²SCAN single point with density of states (6 atoms, 6×6×6 k-mesh, 12×12×12 k-mesh for the density of states): 14 s on 4 vCPUs (AMD EPYC).", "r²SCAN+SOC single point with density of states (6 atoms, 6×6×6 k-mesh, 12×12×12 k-mesh for the density of states): 12 s on 16 vCPUs (AMD EPYC).", "Together these used 91 vCPU-minutes."]}}